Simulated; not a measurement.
{"material": "amorphous As₂₄Ga₅Se₇₁", "family": "selector and phase-change alloys", "design": {"base": "Se", "second": "As", "second_percent": 24, "third": "Ga", "third_percent": 5, "fourth": null, "fourth_percent": 0}, "nominal_atomic_percent": {"As": 24.0, "Ga": 5.0, "Se": 71.0}, "method": "One cell of this glass, which learned potentials quenched from the melt and DFT then relaxed. One cell's values scatter about the glass's. The melts were cooled under a load, which was chosen to bring six trial glasses near their measured densities. So fast a quench leaves more disorder than a real glass has, and the composition may really crystallise or unmix. VASP then calculated the cells in r²SCAN+rVV10 at one k-point, without spin. A cell counts as relaxed if no force is over 0.15 eV/Å. A learned potential proposes how the ions follow a strain or a field, and directions in which it slides are pinned. That can leave one cell's modulus a fifth too high. The moduli are Voigt's averages, an upper bound. Neighbours are counted within 0.4 Å of the sum of their covalent radii but not across four-membered rings, and their means are over the atoms. The mean bond length averages each kind of bond's median. The formation energy is from the elements' crystals and molecules, whose runs had their own cutoff and k-meshes, with no correction. The electrons' responses are plain r²SCAN's. The spectrum is of independent electrons on a finer mesh, with the empty bands raised by HSE06's shift. Tauc's line is fitted where α is 100,000 to 400,000 per cm. The index is at 1550 nm, from that spectrum alone. The index leaves out the defects' absorption, below the Tauc gap or under 0.25 eV in r²SCAN. A nearly gapless cell's index can be a fifth from the others'.", "check_against_measurements": {"summary": "Against measurements on chalcogenide films and glasses, this method's mean error, and its root-mean-square error in a change, were: density 3% low and 4% (32 cases, and 1 with no value); Young's modulus 14% low and 20% (32 cases); index 7% high and 11% (18 cases); dielectric constant κ 4% high and 24% (8 cases, and 2 with no value); Tauc gap 22% low and 29% (27 cases). Over amorphous materials of all sorts, they were 1% high and 2% for 50 bond lengths, and 1% high and 13% for 53 coordination numbers. Between like materials the Tauc gap did no better than predicting no change. There were too few cases to judge dielectric constant κ. No formation energy or thermal conductivity was compared.", "properties": {"density": {"bar": "met", "least_change_taken_as_resolved": "10%"}, "Young's modulus": {"bar": "missed, with an error in a change of 20%, against a bar of 13% and 44% for predicting no change", "least_change_taken_as_resolved": "22%"}, "refractive index": {"bar": "missed, with an error in a change of 11%, against a bar of 3.5% and 22% for predicting no change", "least_change_taken_as_resolved": "13%"}, "mean bond length": {"bar": "missed, with an error in a change of 2.7% among films, against a bar of 2% and 22% for predicting no change", "least_change_taken_as_resolved": "4%"}, "mean coordination number": {"bar": "missed, with an error in a change of 13% (15% among films), against a bar of 10% and 69% for predicting no change", "least_change_taken_as_resolved": "17%"}}, "failed": {"Tauc gap, between like materials": "an error in a change of 29%, against a bar of 9% and 24% for predicting no change"}}, "atoms_in_the_cell": {"As": 23, "Ga": 5, "Se": 69}, "density_g_per_cm3": 4.512, "youngs_modulus_gpa": 14.996, "mean_coordination": 2.371, "mean_bond_length_angstrom": 2.414, "formation_energy_ev_per_atom": -0.067, "refractive_index": 2.822, "tauc_gap_ev": 1.531, "bulk_modulus_gpa": 14.028, "shear_modulus_gpa": 5.672, "hse06_gap_between_levels_at_gamma_ev": 0.335, "failures": ["It gave no response to a field. Its gap in r²SCAN is under 0.25 eV, which is too narrow for a finite field."], "structure_from_the_learned_potential": {"cubic_cell_side_angstrom": 14.158, "positions_angstrom": {"As": [[0.114, 11.125, 5.755], [8.149, 6.263, 5.085], [0.117, 6.129, 11.882], [10.979, 12.025, 6.556], [7.716, 6.477, 8.604], [3.574, 8.948, 11.826], [8.327, 2.835, 13.476], [13.781, 6.044, 8.101], [9.46, 1.344, 5.564], [3.784, 0.753, 0.904], [4.713, 4.471, 4.9], [12.361, 3.026, 10.174], [10.74, 13.291, 1.811], [6.356, 8.739, 2.851], [1.144, 6.616, 0.952], [9.645, 12.529, 9.894], [10.429, 11.465, 12.924], [9.193, 2.082, 9.566], [3.981, 6.464, 7.316], [3.8, 11.561, 2.227], [11.637, 3.038, 3.867], [12.991, 11.081, 2.529], [5.204, 13.723, 9.633]], "Ga": [[3.773, 11.075, 5.476], [6.556, 1.149, 3.489], [3.408, 10.525, 9.007], [6.03, 2.403, 10.844], [5.975, 1.227, 6.916]], "Se": [[7.741, 3.272, 3.187], [12.806, 12.734, 0.685], [8.069, 7.994, 6.748], [9.313, 13.311, 14.048], [10.802, 8.287, 12.072], [2.24, 12.609, 8.615], [8.532, 11.078, 11.47], [1.256, 1.685, 10.816], [5.411, 11.972, 3.964], [7.016, 8.245, 13.285], [9.175, 2.378, 1.581], [2.43, 13.545, 2.376], [9.534, 4.954, 13.01], [5.105, 7.053, 11.185], [13.399, 4.165, 13.147], [1.051, 5.171, 9.867], [3.66, 4.445, 2.661], [7.886, 2.686, 6.852], [6.077, 0.219, 1.309], [4.647, 1.482, 4.917], [6.665, 8.247, 9.893], [0.052, 7.636, 5.002], [10.584, 6.056, 5.413], [4.65, 9.726, 7.176], [10.82, 3.522, 8.382], [2.904, 4.417, 6.497], [4.814, 10.798, 10.969], [12.441, 7.811, 8.983], [0.905, 3.046, 2.422], [1.167, 9.079, 0.912], [11.756, 12.314, 11.09], [11.37, 5.388, 3.318], [3.972, 13.459, 13.091], [12.873, 2.16, 2.034], [13.515, 12.765, 4.188], [12.563, 9.288, 5.019], [8.186, 13.793, 4.53], [5.544, 7.559, 0.892], [9.66, 10.85, 8.198], [10.801, 1.687, 11.411], [6.991, 0.245, 11.204], [8.679, 9.35, 0.401], [1.776, 12.746, 12.768], [1.915, 8.972, 10.095], [5.829, 5.078, 8.068], [6.348, 4.07, 14.053], [7.852, 3.891, 10.489], [1.009, 2.082, 4.541], [0.072, 9.448, 13.049], [13.409, 3.24, 5.553], [0.569, 0.599, 12.769], [4.765, 6.963, 5.109], [2.259, 6.053, 13.035], [7.257, 10.671, 1.736], [2.479, 10.093, 3.633], [2.317, 12.899, 6.297], [13.078, 11.799, 7.736], [10.58, 11.025, 2.696], [13.792, 1.318, 9.183], [4.672, 3.193, 12.642], [12.343, 8.114, 13.779], [8.522, 7.722, 3.201], [2.883, 6.686, 2.661], [10.771, 0.166, 7.28], [4.552, 1.857, 8.921], [11.477, 4.982, 0.109], [1.003, 7.819, 7.151], [6.387, 13.15, 7.63], [11.071, 6.556, 10.471]]}}, "structure_relaxed_by_dft": {"cubic_cell_side_angstrom": 14.041, "positions_angstrom": {"As": [[0.125, 11.189, 5.706], [8.579, 6.087, 4.934], [0.217, 5.909, 11.664], [10.874, 11.677, 6.626], [7.668, 6.281, 8.16], [3.741, 8.63, 11.732], [8.425, 3.13, 13.594], [13.86, 5.965, 7.982], [9.488, 1.15, 5.512], [3.695, 0.775, 0.992], [4.199, 4.493, 4.66], [12.437, 3.016, 9.766], [10.561, 13.17, 2.016], [6.361, 8.32, 2.942], [0.987, 6.894, 0.666], [9.342, 12.421, 9.786], [10.077, 11.533, 12.919], [9.152, 2.168, 9.351], [3.803, 6.272, 7.356], [3.858, 11.49, 2.223], [11.485, 3.326, 4.057], [13.041, 11.192, 2.484], [5.381, 13.577, 9.868]], "Ga": [[3.729, 10.726, 5.435], [6.345, 0.821, 3.595], [3.45, 10.404, 9.054], [6.138, 2.559, 10.856], [6.004, 1.087, 7.027]], "Se": [[7.025, 3.127, 3.139], [12.619, 12.828, 0.738], [7.802, 7.886, 6.28], [9.074, 13.362, 0.174], [10.408, 8.317, 11.627], [2.358, 12.538, 8.595], [8.204, 11.076, 11.481], [1.266, 1.628, 10.713], [5.436, 11.669, 4.05], [7.096, 8.146, 13.28], [8.912, 2.543, 1.915], [2.382, 13.387, 2.444], [9.639, 5.241, 13.318], [5.254, 6.774, 10.91], [13.329, 3.905, 12.791], [1.294, 5.041, 9.709], [3.254, 4.643, 2.417], [7.887, 2.567, 6.671], [5.901, 13.97, 1.389], [4.515, 1.084, 5.155], [6.836, 7.995, 9.687], [0.427, 7.618, 5.002], [10.968, 6.631, 5.141], [4.572, 9.453, 7.194], [10.761, 3.451, 8.04], [2.606, 4.293, 6.523], [4.866, 10.615, 10.982], [12.449, 7.613, 8.973], [0.538, 2.88, 2.252], [1.106, 9.344, 0.273], [11.373, 12.571, 11.166], [11.7, 5.63, 3.167], [3.791, 13.453, 12.975], [12.364, 1.972, 2.291], [13.25, 12.851, 4.279], [12.702, 9.11, 4.905], [8.145, 13.474, 4.544], [5.299, 7.895, 0.788], [9.649, 10.519, 8.367], [10.846, 1.913, 11.171], [7.105, 0.417, 11.366], [8.717, 9.359, 0.52], [1.627, 12.625, 12.746], [1.95, 8.817, 10.135], [5.768, 4.878, 7.708], [6.476, 4.515, 13.86], [7.951, 4.029, 10.377], [0.998, 2.114, 4.384], [13.776, 9.442, 12.431], [13.376, 3.323, 5.574], [0.392, 0.598, 12.618], [4.308, 6.876, 5.066], [2.291, 5.958, 12.906], [7.351, 10.402, 2.145], [2.389, 10.012, 3.534], [2.356, 12.678, 6.283], [13.012, 11.525, 7.772], [10.659, 10.786, 2.663], [13.83, 1.164, 8.951], [4.81, 3.3, 12.721], [11.8, 8.595, 13.502], [8.219, 6.815, 2.662], [2.628, 6.955, 2.438], [10.758, 14.011, 7.264], [4.638, 1.772, 9.032], [11.782, 4.994, 0.16], [1.114, 7.898, 7.254], [6.562, 12.953, 7.86], [10.912, 6.39, 10.364]]}}, "run_times": ["melt and quench on a learned NEP in LAMMPS, and an anneal on PET-MAD-S 1.6, 6 runs (97 to 103 atoms): 1,037 to 1,305 s each on 4 vCPUs (AMD EPYC).", "r²SCAN+rVV10 relaxation in VASP, 6 runs (97 to 103 atoms): 551 to 3,371 s each on 16 vCPUs (AMD EPYC, Intel Xeon).", "a step, with no result, 4 runs: 73 to 168 s each on 16 vCPUs (AMD EPYC, Intel Xeon).", "r²SCAN+rVV10 elastic constants in VASP, 6 runs (97 to 103 atoms): 599 to 1,605 s each on 16 vCPUs (AMD EPYC, Intel Xeon).", "HSE06 levels in VASP, 4 runs (97 to 103 atoms): 160 to 4,126 s each on 16 vCPUs (AMD EPYC).", "r²SCAN optical spectrum in VASP, 4 runs (97 to 103 atoms): 558 to 734 s each on 16 vCPUs (AMD EPYC, Intel Xeon)."]}